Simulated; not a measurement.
{"formula": "Y6As3TeS2", "space_group": "C2/m", "property": "optical response and colour of a metal", "method": {"name": "r²SCAN", "program": "dft", "known_error": "In our tests on 21 metals, its reflectance near 633 nm missed the measured one by 4 percentage points in the median, but by 19 to 28 in copper, TiN and AuAl₂, and in an earlier test by 38 in VN."}, "notes": ["The spectrum is that of independent particles, without local fields or spin–orbit coupling. The free electrons' damping isn't calculated, but taken as 0.1 eV. The transitions between bands are smeared by 0.1 eV, and their lifetimes, which would smooth peaks and dips, are left out.", "A reflectance is a flat surface's at normal incidence, and the colour is that of its mirror reflection in daylight. They and ε are means over polarisations. The film is free-standing and has that mean ε, and the sunlight is AM1.5G. The sphere is far smaller than the wavelength, and a value for a range is a mean over photon energy. The dip is the lowest clear local minimum from 390 to 750 nm, and its place is only rough.", "The lowest plasmon is taken as the first energy at which ε₁ rises through zero with an ε₂ under 2, or under 5 if that zero is sharp. The strongest peak of energy loss can lie far higher."], "structure": {"cell": {"a": 17.846, "b": 4.091, "c": 8.218, "beta": 103.29}, "sites": [["Y", "4i", 0.1671, 0, 0.0845], ["Y", "4i", 0.1752, 0, 0.5874], ["Y", "4i", 0.4983, 0, 0.2283], ["As", "2a", 0, 0, 0], ["As", "4i", 0.3361, 0, 0.6681], ["Te", "2c", 0, 0, 0.5], ["S", "4i", 0.3313, 0, 0.1642]], "relaxed_in": "r²SCAN", "starting_structure": "a calculated one from the Alexandria database"}, "values": {"unscreened_plasma_energy_of_free_electrons_eV": 4.14, "least_unscreened_plasma_energy_over_polarisations_eV": 3.64, "polarisation_of_plasmon_and_onset": "in the direction in which the crystal conducts best", "lowest_plasmon_eV": 1.67, "interband_onset_eV": null, "width_of_clear_window_above_plasmon_eV": 0.31, "reflectance_percent": {"450 nm": 27, "550 nm": 20, "633 nm": 11, "650 nm": 9}, "permittivity_at_633_nm": {"ε1": 3.7, "ε2": 1.3}, "dip_in_reflectance": {"wavelength_nm": 690, "reflectance_percent": 5}, "interband_ε2": {"0.5 eV": 16, "0.75 eV": 4.4, "1 eV": 2.5, "1.25 eV": 1.5, "1.5 eV": 1.0, "2 eV": 1.3, "3 eV": 6.4, "5 eV": 8.2}, "colour_CIELAB": {"L*": 51, "a*": -5, "b*": -13, "C*": 14}, "sunlight_absorbed_by_an_opaque_piece_percent": 53, "daylight_through_a_10_nm_film_percent": 72, "width_of_hyperbolic_range_eV": 0.0, "absorption_of_a_small_sphere_in_water_um2_per_um3": {"400 to 700 nm": 8.6, "700 to 1350 nm": 26}, "mean_interband_ε2_from_800_to_2500_nm": 3.7}, "ground_state": {"method": "r²SCAN", "program": "dft", "energy_above_hull_meV_per_atom": 38, "magnetic_order": "none"}, "notes_on_the_results": {"notes": ["The free electrons' plasma energy is 4.14 eV (4.6 perpendicular to the bc plane, 4.2 along b and 3.6 along c). The plasmon is given for light polarised in the direction in which the crystal conducts best. With the transitions between bands, the lowest plasmon lies at 1.67 eV, where that polarisation's ε₁ rises through zero and ε₂, with the free electrons' part, is 1.1.", "Up to 8 eV, the mean ε₂ of the transitions between bands has a local peak of 8.5 at 6.0 eV. For light polarised in the direction in which the crystal conducts best, the ε₂ of the transitions between bands is already over 1 at 0.3 eV, the lowest energy that is looked at, so no onset is given. But it falls under 1 higher up. Counting only energies below 5 eV, it stays there longest from 1.29 eV, and that stretch ends at 1.98 eV. It stays under 1 from the plasmon up to 1.98 eV, which is a clear window of 0.31 eV.", "Between 0.5 and 5 eV, a small sphere of it in water absorbs with its most prominent peak at 1.46 eV, where its cross-section for each volume is 102 μm² per μm³ and ε is −3.6 + 1.1i for the polarisation that absorbs most. The sphere's plasmon needs ε₁ near −3.5 and a small ε₂.", "From 6.23 eV to 7.09 eV, ε₁ is negative for one polarisation and positive for another. But to count as hyperbolic it has to be larger in size than ε₂ in both, and no such range is 0.05 eV wide. Within that stretch it comes nearest at 6.67 eV, where ε is −0.98 + 7.9i along b and 0.88 + 7.0i at 32° from c."]}, "run_times": {"this_property": ["r²SCAN single point with independent-particle optics (12 atoms, 240 k-points, 120-point k-mesh for the optics, 183 bands, k·p interpolation between the k-points): 49 s on 16 vCPUs (AMD EPYC)."]}}